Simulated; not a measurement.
{"film": "amorphous Ga–Zn oxide (Ga:Zn = 1:5)", "defect": "an oxygen vacancy", "method": "Plane-wave PAW DFT in VASP 6.6.1, with the potentials In_d, Ga_d_GW, Zn, O and H, at 450 eV, in a periodic amorphous cell of about 72 metal atoms, made self-consistent at the one k-point (¼, ¼, ¼). Each run begins with a rough one in PBEsol, which in a charged cell gives a BRMIX warning, as it starts from neutral atoms. Every run is a single point at a structure that r²SCAN relaxed in our DFT code, in a cell that a learned potential had quenched. A defect's structure is a minimum from a search about one site. It needn't be the lowest there, nor its charge the stable one. The cell has one defect for about 100 O, and a uniform background cancels any charge. Its O are matched to the perfect film's by the least movement, which also names any vacant site, and a distance from the defect is from the nearest of that site and its H. The O K edge is the absorption of X-rays by one O's 1s electron, in the dipole approximation, as the mean of three polarisations. The cell is made self-consistent, without spin, with a whole 1s electron or half of one taken from that O and from the cell, in the meta-GGA r²SCAN or LAK. With that density held, the empty levels are found at four special k-points. A line's energy is its level, plus the cost in total energy of the whole hole in the same functional, plus one constant for each method, which puts crystalline ZnO's highest peak at 537.6 eV, the median of seven published spectra, which span 1.1 eV. Lines are Gaussians, 1 eV wide at half height, and there are no vibrations or excitations of a second electron. Everything is for 528 to 548 eV. The edge is where the cross-section first reaches 0.25 Mb, the mean energy is weighted by it, and a peak is a maximum that stands out by 3% of the highest. An initial-state shift is the depth of r²SCAN's 1s level with no hole, less the mean in the perfect cell. For that, the levels of the half of the atoms that lie furthest from the defect are aligned with the perfect cell's. The O is the hydroxyl's, or at a vacancy the one within 4 Å whose level the vacancy changes most, up or down. It's compared with the O at the same site of the perfect film. A film's spectrum would be the mean over all its O. The initial-state shifts aren't corrected for the charged defect's periodic images or background. In, Ga and Zn count as bonded to O within 2.65, 2.35 and 2.5 Å, and to H within 2.45, 2.2 and 2.25, and H to O within 1.3.", "film's_making": "The film is modelled by 7 cubic, periodic and stoichiometric cells of 150 atoms, with no surface and no hydrogen of their own. A learned potential cooled each from a melt, at 30 K/ps from 1,900 to 700 K, at no pressure. Most compositions were cooled more slowly, but those like this one then tend to crystallise. 1 more of this film's cells was dropped for beginning to crystallise. r²SCAN relaxed the cells to zero pressure, though a cube keeps a shear stress of about 1 GPa, and aged them: it put a vacancy (neutral, and +2) or a proton at each O, or a hydride beside each metal atom, relaxed, undid that and relaxed again, and kept any form that was over 0.04 eV lower with no O–O or metal–metal bond. A wider search can still find lower ones. A sputtered or ALD film isn't made so, and its structure may differ.", "known_errors": "At three sites in r²SCAN with a whole hole, a 3×3×3 mesh in place of the four k-points changed the cross-section by 1% on average, and moved the edge and peaks by at most 0.1 eV, though a faint peak can come or go. No larger cell was tried, and no second code has repeated a spectrum.", "lab_check": "Six measured peaks of crystalline β-Ga₂O₃, In₂O₃ and Mg(OH)₂ were compared with our nearest ones. On the scale that we had fixed beforehand, from the highest peaks of ZnO and MgO, r²SCAN's with a whole hole were 1.0 eV off on average, or 30% of the peaks' spacing, which misses our bar of 15%. That matched different peaks of MgO, so after seeing the spectra we set the scale here on ZnO alone. On it the miss is 0.5 eV (15%) with a whole hole in either functional, which is no fresh test. Half a hole does as well on the oxides, but gives no separate first peak in the hydroxide. The heights weren't checked, and we found no measured spectrum of a film like these or of a defect.", "series": "O K edges: oxygen vacancies in amorphous Ga–Zn oxide (Ga:Zn = 1:5)", "cell": {"name": "cell 7, site 131", "atoms_with_no_defect": "Ga12 Zn60 O78", "side_Å": 12.29, "film's_density_g/cm³": 5.27}, "charge": "+2", "metals_about_the_vacant_site_in_the_perfect_film": "Ga2Zn", "atoms_within_4_Å_of_the_defect_or_described_below,_by_their_numbers_in_this_cell,_xyz_in_Å": "the vacant site: 0.00 0.00 0.00; Ga 11: -1.70 -0.79 -0.20; Zn 51: 0.53 -0.69 2.02; O 82: -1.25 -1.52 1.38; O 138: 0.52 1.27 2.09; O 108: -1.21 -1.84 -1.55; O 103: -2.76 0.61 -0.65; O 83: 2.12 -1.83 -1.70; Zn 17: -1.27 2.01 2.33; O 122: 0.89 1.07 -3.06; O 125: 2.12 -1.83 1.86; O 145: -0.84 2.93 -1.64; Zn 65: 0.35 -2.62 -2.33; Zn 66: -2.07 1.62 -2.35; O 126: -2.75 0.74 2.17; Ga 10: 0.91 2.74 -2.19; Zn 69: 2.29 -0.28 -2.85; Zn 16: 2.49 -2.69 0.02; O 129: 1.97 3.01 -0.75; Zn 67: -2.05 -0.75 3.18; O 142: -0.16 -1.17 3.81", "about_this_form": ["The film doesn't go back once this defect is undone, so its changes include a lasting rearrangement."], "O": "atom 82", "is": "the most changed O within 4 Å", "neighbours_(and_how_many_O_each_metal_has)": "Ga at 1.80 Å (3 O), Zn at 2.06 Å (4 O), Zn at 2.11 Å (4 O), Zn at 2.16 Å (4 O)", "from_the_defect_Å": 2.41, "in_the_perfect_film": "Ga at 1.85 Å (4 O), Zn at 1.98 Å (4 O), Zn at 1.98 Å (4 O), Zn at 2.33 Å (5 O)", "moved_from_there_Å": 1.17, "initial-state_shift_in_r²SCAN_eV": 0.63, "of_which_the_change_from_the_perfect_film_eV": 0.76, "absorption_in_the_perfect_film": {"cross-section_in_Mb_at_every_0.5_eV_from_528_eV": {"r²SCAN, whole hole": "0.00 0.00 0.00 0.00 0.00 0.00 0.02 0.08 0.18 0.33 0.51 0.71 0.88 0.95 1.04 1.11 1.12 0.99 0.89 0.86 0.79 0.68 0.58 0.54 0.54 0.53 0.51 0.49 0.45 0.41 0.38 0.34 0.34 0.38 0.38 0.34 0.32 0.33 0.32 0.30 0.27", "r²SCAN, half a hole": "0.00 0.00 0.00 0.00 0.00 0.02 0.06 0.12 0.21 0.31 0.46 0.63 0.75 0.85 0.94 1.08 1.23 1.21 1.15 1.09 1.04 0.92 0.79 0.73 0.69 0.68 0.67 0.63 0.58 0.53 0.46 0.44 0.47 0.48 0.43 0.39 0.40 0.39 0.37 0.32 0.30", "LAK, whole hole": "0.00 0.00 0.00 0.00 0.00 0.01 0.03 0.09 0.20 0.34 0.51 0.71 0.87 0.95 1.05 1.09 1.04 0.93 0.87 0.84 0.76 0.65 0.54 0.50 0.51 0.51 0.50 0.48 0.44 0.40 0.37 0.33 0.33 0.37 0.37 0.33 0.31 0.32 0.31 0.29 0.27"}, "peaks_in_eV_(and_Mb)": {"r²SCAN, whole hole": "535.8 (1.13), 544.8 (0.39)", "r²SCAN, half a hole": "536.1 (1.24), 544.3 (0.49)", "LAK, whole hole": "535.5 (1.09), 544.8 (0.38)"}, "edge_eV": {"r²SCAN, whole hole": 532.25, "r²SCAN, half a hole": 532.21, "LAK, whole hole": 532.21}, "mean_energy_eV": {"r²SCAN, whole hole": 538.53, "r²SCAN, half a hole": 538.85, "LAK, whole hole": 538.48}}, "absorption_with_the_defect": {"cross-section_in_Mb_at_every_0.5_eV_from_528_eV": {"r²SCAN, whole hole": "0.00 0.00 0.00 0.00 0.00 0.04 0.19 0.36 0.47 0.83 1.02 0.78 0.62 0.59 0.66 0.69 0.66 0.68 0.68 0.70 0.81 0.83 0.72 0.57 0.50 0.53 0.59 0.57 0.51 0.45 0.39 0.37 0.40 0.43 0.44 0.38 0.33 0.32 0.34 0.35 0.35", "r²SCAN, half a hole": "0.00 0.00 0.00 0.00 0.00 0.04 0.16 0.33 0.55 0.88 1.03 0.87 0.68 0.67 0.75 0.76 0.82 0.83 0.73 0.79 0.94 0.98 0.84 0.67 0.62 0.72 0.76 0.71 0.63 0.54 0.48 0.48 0.53 0.54 0.48 0.41 0.38 0.39 0.40 0.39 0.38", "LAK, whole hole": "0.00 0.00 0.00 0.00 0.01 0.09 0.28 0.37 0.53 0.89 0.86 0.63 0.58 0.59 0.67 0.68 0.65 0.68 0.67 0.69 0.78 0.78 0.67 0.54 0.48 0.52 0.58 0.54 0.48 0.43 0.37 0.35 0.38 0.43 0.43 0.37 0.32 0.32 0.34 0.35 0.34"}, "peaks_in_eV_(and_Mb)": {"r²SCAN, whole hole": "532.9 (1.03), 538.3 (0.84), 541.1 (0.59), 544.8 (0.44)", "r²SCAN, half a hole": "532.9 (1.03), 536.3 (0.85), 538.3 (0.99), 540.9 (0.76), 544.3 (0.55)", "LAK, whole hole": "532.7 (0.94), 535.2 (0.69), 538.2 (0.79), 541.0 (0.58), 544.7 (0.45)"}, "edge_eV": {"r²SCAN, whole hole": 531.13, "r²SCAN, half a hole": 531.27, "LAK, whole hole": 530.91}, "mean_energy_eV": {"r²SCAN, whole hole": 538.49, "r²SCAN, half a hole": 538.68, "LAK, whole hole": 538.44}}, "change_from_the_perfect_film_eV": {"edge": {"r²SCAN, whole hole": -1.12, "r²SCAN, half a hole": -0.94, "LAK, whole hole": -1.3}, "mean energy": {"r²SCAN, whole hole": -0.04, "r²SCAN, half a hole": -0.17, "LAK, whole hole": -0.05}}, "run_times": ["r²SCAN ground state, with core levels and field gradients, in VASP, 2 runs (149 to 150 atoms): 439 to 501 s each on 16 vCPUs (Intel Xeon).", "r²SCAN single point with a core hole, and its absorption at that density, in VASP, 2 runs (149 to 150 atoms): 1,142 to 1,560 s each on 16 vCPUs (AMD EPYC).", "r²SCAN single point with half a core hole, and its absorption at that density, in VASP, 2 runs (149 to 150 atoms): 1,234 to 1,782 s each on 16 vCPUs (AMD EPYC).", "LAK single point with a core hole, and its absorption at that density, in VASP, 2 runs (149 to 150 atoms): 1,280 to 1,499 s each on 16 vCPUs (Intel Xeon).", "LAK ground state, with core levels and field gradients, in VASP, 2 runs (149 to 150 atoms): 389 to 666 s each on 16 vCPUs (AMD EPYC)."]}